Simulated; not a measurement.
{"film": "amorphous In–Ga–Zn oxide (In:Ga:Zn = 2:2:1)", "defect": "one added H", "method": "Plane-wave PAW DFT in VASP 6.6.1, with the potentials In_d, Ga_d_GW, Zn, O and H, at 450 eV, in a periodic amorphous cell of about 72 metal atoms, made self-consistent at the one k-point (¼, ¼, ¼). Each run begins with a rough one in PBEsol, which in a charged cell gives a BRMIX warning, as it starts from neutral atoms. Every run is a single point at a structure that r²SCAN relaxed in our DFT code, in a cell that a learned potential had quenched. A defect's structure is a minimum from a search about one site. It needn't be the lowest there, nor its charge the stable one. The cell has one defect for about 100 O, and a uniform background cancels any charge. Its O are matched to the perfect film's by the least movement, which also names any vacant site, and a distance from the defect is from the nearest of that site and its H. r²SCAN and LAK are meta-GGAs, and HSE06 is a screened hybrid. A quadrupole coupling, as NMR sees it, is C_Q = eQV_zz/h, where V_zz is the largest principal value in size of the electric field gradient at the nucleus, with the atoms at rest and no spin. η is that tensor's asymmetry, from 0 to 1, and near 1 the sign of C_Q means little. Q is 2.85783 for ²H, −25.58 for ¹⁷O, 772 for ¹¹⁵In, 107 for ⁷¹Ga and 122 for ⁶⁷Zn, in mb (Pyykkö, Mol. Phys. 116, 1328, 2018), the last good to 8%. The cores are frozen, so their polarisation is left out. The atoms described are any H, any hydroxyl's O, the nearest metal to any H on metal and, where electrons are trapped, the nearby metal or pair of metals whose spheres gain most s electrons in r²SCAN. Beside an H, those must also match the metals that hold the electrons in our DFT code. If that leaves no O or no metal, the most changed one is added, which is that within 4 Å whose 1s level the defect moves most, up or down. In, Ga and Zn count as bonded to O within 2.65, 2.35 and 2.5 Å, and to H within 2.45, 2.2 and 2.25, and H to O within 1.3.", "film's_making": "The film is modelled by 8 cubic, periodic and stoichiometric cells of 168 atoms, with no surface and no hydrogen of their own. A learned potential cooled each from a melt, at 10 K/ps from 1,900 to 700 K, at no pressure. r²SCAN relaxed the cells to zero pressure, though a cube keeps a shear stress of about 1 GPa, and aged them: it put a vacancy (neutral, and +2) or a proton at each O, or a hydride beside each metal atom, relaxed, undid that and relaxed again, and kept any form that was over 0.04 eV lower with no O–O or metal–metal bond. A wider search can still find lower ones. A sputtered or ALD film isn't made so, and its structure may differ.", "known_errors": "Against PySCF's r²SCAN with all electrons in 11 small molecules, the gradients at In, Ga and Zn were on average 10 to 12% too small with the usual potentials, and 2 to 4% with semicore ones, which free the next s and p shells. With either they were about 4% too small at O, and 3% too large at H. In four cells of amorphous InGaZnO₄, semicore potentials raised In's by 10%, Ga's by 9% and Zn's by 4%. No value here is corrected for that. In five defects' cells with the usual potentials, a cutoff of 600 eV or four k-points moved an element's in r²SCAN by under 1% on average. No larger cell was tried, and no second code has repeated a film.", "lab_check": "Against seven measured couplings of Zn, Ga and O in crystalline oxides and hydroxides, r²SCAN's median miss was 20%, which misses our bar of 15%, LAK's 20% and HSE06's 18%. r²SCAN's were 20 to 26% too small at three Ga, 43% at the one Zn, and up to 17% too large at three O. With semicore potentials, which we tried afterwards, its median miss was 18%. We found none at In or H, or in a film.", "series": "Quadrupole couplings: added H atoms in amorphous In–Ga–Zn oxide (In:Ga:Zn = 2:2:1)", "cell": {"name": "cell 7, site 144", "atoms_with_no_defect": "In28 Ga28 Zn14 O98", "side_Å": 12.85, "film's_density_g/cm³": 5.88}, "charge": "−1", "hydrogen_is": "H on metal", "atoms_within_4_Å_of_the_defect_or_described_below,_by_their_numbers_in_this_cell,_xyz_in_Å": "H 168: 0.00 0.00 0.00; In 22: -0.87 -1.36 0.99; In 4: 1.84 -0.56 -0.68; In 5: -1.10 0.24 -1.92; O 110: 0.89 -0.02 -2.37; O 144: 0.44 -2.50 -0.58; O 80: -1.58 2.02 -0.54; O 127: -1.68 0.37 2.02; O 78: 2.38 -0.19 1.26; O 152: -2.51 -0.77 -0.65; Zn 69: -2.80 0.79 0.48; O 125: 0.38 -1.85 2.63; Ga 49: -0.86 3.00 0.86; O 97: 0.06 2.46 2.38; Ga 40: 2.39 -1.55 2.46; O 76: -1.61 -1.61 -3.00; O 153: 3.69 0.65 -1.00; O 160: -1.99 -3.15 1.19; O 98: 2.61 2.82 0.75; Ga 44: -1.20 1.51 3.46", "about_this_form": ["The perfect film here is a lower form of the cell, to which the search for this defect led.", "This form came from a search for H on metal, which usually isn't the lowest at this charge: in r²SCAN a hydroxyl beside a metal–metal bond is often lower."], "nuclei": [{"nucleus": "²H of atom 168", "is": "an H on metal", "neighbours_(and_how_many_O_each_metal_has)": "In at 1.89 Å (5 O), In at 2.04 Å (5 O), In at 2.22 Å (5 O); nearest O at 2.53 and 2.60 Å", "C_Q_MHz": {"r²SCAN": 0.031, "LAK": 0.032, "HSE06": 0.032}, "η": {"r²SCAN": 0.77, "LAK": 0.8, "HSE06": 0.76}}, {"nucleus": "¹⁷O of atom 144", "is": "the most changed O within 4 Å", "neighbours_(and_how_many_O_each_metal_has)": "In at 2.15 Å (6 O), In at 2.21 Å (5 O), In at 2.34 Å (5 O), In at 2.40 Å (5 O)", "from_the_defect_Å": 2.6, "in_the_perfect_film": "In at 2.22 Å (5 O), In at 2.23 Å (6 O), In at 2.29 Å (5 O), In at 2.44 Å (6 O)", "moved_from_there_Å": 0.19, "in_the_perfect_film_in_r²SCAN": {"C_Q_MHz": -2.92, "η": 0.59}, "C_Q_MHz": {"r²SCAN": 2.61, "LAK": 2.48, "HSE06": 2.74}, "η": {"r²SCAN": 0.38, "LAK": 0.42, "HSE06": 0.36}}, {"nucleus": "¹¹⁵In of atom 22", "is": "the nearest metal to an H on metal", "neighbours": "O at 2.11, 2.12, 2.17, 2.34 and 2.39 Å; H at 1.89 Å; nearest metal Zn at 2.94 Å", "from_the_defect_Å": 1.89, "in_the_perfect_film": "O at 2.09, 2.10, 2.11, 2.22 and 2.28 Å; nearest metal Zn at 2.97 Å", "moved_from_there_Å": 0.15, "in_the_perfect_film_in_r²SCAN": {"C_Q_MHz": 183, "η": 0.35}, "C_Q_MHz": {"r²SCAN": -173, "LAK": -171, "HSE06": -177}, "η": {"r²SCAN": 0.6, "LAK": 0.59, "HSE06": 0.59}}], "other_atoms_within_4_Å": {"columns": "the atom (and its neighbours), its distance from the defect in Å, C_Q in MHz in the perfect film in r²SCAN, the same here in r²SCAN, LAK and HSE06, and η here in r²SCAN", "rows": ["In 4 (5 O and 1 H, was 5 O) 2.04 -293 -339 -338 -359 0.46", "In 5 (5 O and 1 H, was 5 O) 2.22 153 -157 -156 -167 0.93", "O 110 (In2Zn) 2.53 5.94 5.27 4.77 5.56 0.59", "O 80 (InGaZn2) 2.63 -2.92 -2.91 -2.78 -3.05 0.54", "O 127 (InGaZn) 2.65 5.76 5.94 5.67 6.11 0.70", "O 78 (In2Ga) 2.70 4.38 4.74 4.36 5.00 0.11", "O 152 (In3Zn) 2.71 -2.02 -2.46 -2.27 -2.62 0.56", "Zn 69 (4 O) 2.95 -17.3 -14.4 -14.6 -14.9 0.55", "O 125 (InGa2Zn) 3.23 -2.98 -2.82 -2.67 -2.94 0.86", "Ga 49 (4 O) 3.24 16.2 16.2 16.1 17.0 0.20", "O 97 (InGa2) 3.42 5.90 5.72 5.33 5.94 0.12", "Ga 40 (5 O) 3.77 12.0 13.6 13.9 14.3 0.31", "O 76 (In4) 3.77 -2.29 -2.06 -1.90 -2.19 0.64", "O 153 (In3Ga) 3.87 -3.18 -3.10 -2.93 -3.23 0.17", "O 160 (In2Ga) 3.91 5.94 6.10 5.66 6.36 0.52", "O 98 (In3) 3.91 4.49 4.34 3.94 4.62 0.41", "Ga 44 (5 O) 3.96 15.2 16.6 16.8 17.2 0.07"]}, "run_times": ["r²SCAN ground state, with core levels and field gradients, in VASP, 2 runs (168 to 169 atoms): 727 to 1,008 s each on 16 vCPUs (AMD EPYC, Intel Xeon).", "LAK ground state, with core levels and field gradients, in VASP (169 atoms): 871 s on 16 vCPUs (AMD EPYC).", "HSE06 ground state, with core levels and field gradients, in VASP (169 atoms): 4,717 s on 16 vCPUs (AMD EPYC)."]}